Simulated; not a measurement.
{"formula": "Cu2InBSe4", "space_group": "I-4", "property": "point defect", "of": {"defect": "Se vacancy"}, "method": {"name": "r²SCAN supercell at one k-point, searched from several starting structures in PBEsol, corrected for its size, and set against HSE06's band edges", "program": "VASP 6.6.1, with our DFT code for the band edges and the permittivity, and pydefect 0.10.1 for the correction", "known_error": "Seven anion vacancies' levels were 0.6 eV from measured ones on average; formation energies were 0.5 eV off for Schottky and Frenkel pairs, nearly all in halides, and a like calculation of neutral oxygen vacancies was 0.8 eV off."}, "notes": ["The remaining notes are on the crystal's structure and ground state.", "r²SCAN puts Cu's and Ag's filled d levels too high, so such a compound's gap is typically 0.6 to 1.1 eV too narrow, and can close."], "caution": "Some of these results are doubtful; see the notes after them.", "values": {"stable_charges": null, "transition_levels": null, "formation_energy_with_fermi_level_at_valence_band_top_eV": null, "formation_energy_with_fermi_level_in_mid_gap_eV": null}, "structure": {"cell": {"a": 5.515, "c": 10.827}, "sites": [["Cu", "2a", 0, 0, 0], ["Cu", "2c", 0, 0.5, 0.25], ["In", "2b", 0, 0, 0.5], ["B", "2d", 0, 0.5, 0.75], ["Se", "8g", 0.2059, 0.2615, 0.8579]], "relaxed_in": "r²SCAN", "starting_structure": "a calculated one from the Open Quantum Materials Database"}, "ground_state": {"method": "r²SCAN", "program": "our DFT code", "energy_above_hull_meV_per_atom": 51, "magnetic_order": "none"}, "notes_on_the_results": {"notes": ["Charges from +2 to −4 were calculated, in a supercell of 48 atoms whose images lie 10.3 Å apart. There, at one mean-value k-point, away from Γ, VASP relaxed 21 defect structures with PBEsol, and then, with r²SCAN, the best at each charge that the defect held. A relaxation stops, often at its first step in the second functional, once it is predicted to gain under 4 meV more in the first or 8 meV in the second, and that gain is counted. One that runs out of steps may have up to 50 meV left. The size correction (after Kumagai and Oba) uses a static permittivity of 11.8.", "The band edges are HSE06's, by our DFT code, 1.7 eV apart. Aligned by the mean electrostatic potential, HSE06's valence-band top lies 0.55 eV below r²SCAN's, and its conduction-band bottom 0.18 eV above r²SCAN's, whose gap is 0.98 eV with the supercell's settings. Unless it is said below, a deep level stays put while those edges move, so its depth changes by that edge's shift.", "The defect's levels aren't settled, since at a charge of −4 the whole cell rearranged. Started from the same rearrangement, the perfect supercell gains nothing that matters in PBEsol, so the rearrangement is the defect's own, and reaches too far for this cell.", "The study goes on without counting those runs of the defect, so none of the numbers below is settled. As the Fermi level rises through the gap, the defect's charge goes from +2 to 0, then −2. (+2/0) lies 0.21 eV above the valence-band top and 1.51 eV below the conduction-band bottom. It takes more than one electron at once (negative U), and there the charge +1 lies 1.00 eV higher. (0/−2) lies 1.68 eV above the valence-band top and 0.03 eV below the conduction-band bottom. It takes more than one electron at once, but there the charge −1 lies 0.09 eV higher, so near that a negative U isn't shown.", "At a charge of +2, one In atom nearby moves 1.0 Å away from the site, and then has 3 Se at 2.54 Å and 2 Cu at 2.91 to 2.95 Å. At a charge of 0, one Cu atom nearby moves 1.1 Å, and then has 2 Se at 2.43 to 2.46 Å, 1 Cu at 2.54 Å and 1 In at 2.62 Å. At a charge of −2, one In atom nearby moves 2.2 Å, into the empty site, and then has 1 B at 2.32 Å and 2 Cu at 2.58 to 2.73 Å.", "Formation energy, not settled: 1.80 eV with the Fermi level in mid-gap (1.38 eV at the valence-band top and 1.74 eV at the conduction-band bottom), under the conditions of growth that favour the defect most, with a chemical potential, counted from the element at 0 K, of −0.31 eV for Se, in equilibrium with solid BSe from our own calculations and solid B₇Se₃ from our own calculations. Under the conditions that favour it least, it costs 0.20 eV more. These energies put the crystal 51 meV per atom above its competing phases of other formulas, so it is taken as level with them, which narrows the chemical potentials' range or fixes them.", "At a charge of −2 and −4 at least one starting structure didn't settle, or rearranged the whole cell, and is left out. That near the valence-band top, and at so high a charge, (+2/0) may not lie in the gap at all, given the error of the correction for the cell's size. That near the conduction-band bottom, and at so high a charge, (0/−2) may not lie in the gap at all, given the error of the correction for the cell's size. (+2/0) lies inside r²SCAN's own valence band, and is in the gap only if it really stays put while that edge moves to HSE06's.", "These further numbers aren't settled. Another state at a charge of −4 isn't counted, since the whole cell rearranged. If it is counted, then by r²SCAN's own states, at +2, +1, 0, −1, −2, −3 and −4, the uncounted state at a charge of −4 misses being stable by 0.70 eV. At a charge of +1 the search for a trapped electron found one that is bound by 0.55 eV, but only 23% of it lies on its leading atom. The distortion that traps the electron costs 0.31 eV, so that its light would peak at 0.86 eV.", "At a charge of −2 it has in effect become In on Se's site beside a vacancy of In. No barrier to that change was calculated, so a plain vacancy may persist, with other levels. Only the nearest neighbours are listed, so longer bonds may be left out."]}, "run_times": {"this_property": ["Our DFT code, r²SCAN single point (8 atoms, 4×4×4 k-mesh): 8 s on 4 vCPUs (AMD EPYC).", "Our DFT code, HSE06 single point with band energies (8 atoms, 5×5×5 k-mesh, bands at 2 k-points): 72 s on 16 vCPUs (AMD EPYC).", "Our DFT code, r²SCAN single point with band energies (8 atoms, 128 k-points, bands at 4 k-points): 11 s on 4 vCPUs (AMD EPYC).", "Our DFT code, r²SCAN DFPT Γ-point phonons, permittivity and Born charges with their ground state (8 atoms, 128 k-points, 432-point k-mesh for the density and further k-points of its own for the field's response): 2.2 min on 16 vCPUs (AMD EPYC).", "pydefect, finite-size charge corrections, 30 runs: 2 to 4 s each on 4 vCPUs (AMD EPYC), summing to 69 s.", "Its runs, timed or not, include those on the perfect crystal, and any on an element, but not those behind its hull of competing phases."]}}